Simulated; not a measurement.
{"formula": "Gd3Sn7", "space_group": "Cmmm", "property": "magnetic ground state among collinear orders", "method": {"name": "r²SCAN", "program": "dft", "known_error": "On compounds whose moments are Gd's in our tests, it told rightly whether a magnet has a net moment or is an antiferromagnet in 74 of 88, and gave a net moment to 14 of the 68 antiferromagnets. Its competing phases and elements may have used one too. Put on one zero, their energies agreed within 0.13 meV per atom in nine of ten, but about one magnetic run in fifty ended in another state."}, "notes": ["The moments are spins alone, and a site's is that within a sphere whose radius is about 0.4 of its atom's shortest bond.", "A label such as Gd1 counts that element's sites, in the structure's order.", "The values with spin–orbit coupling rest on a further run, with no atom moved and the spins started along c. All the others leave it out.", "r²SCAN can choose the wrong magnetic order in a metal."], "caution": "Some of these results are doubtful; see the notes after them.", "structure": {"cell": {"a": 4.4, "b": 26.92, "c": 4.454}, "sites": [["Gd", "2a", 0, 0, 0], ["Gd", "4j", 0, 0.3128, 0.5], ["Sn", "2c", 0.5, 0, 0.5], ["Sn", "4i", 0, 0.2133, 0], ["Sn", "4i", 0, 0.4039, 0], ["Sn", "4j", 0, 0.0948, 0.5]], "relaxed_in": "r²SCAN", "starting_structure": "a measured one from the Crystallography Open Database"}, "values": {"magnetic_order": "antiferromagnetic", "kind_of_order_is_decided_in_this_method": true, "net_moment_μB_per_formula_unit": 0.0, "site_moments_μB": {"Gd1": [7.15, -7.15], "Gd2": [7.17, -7.17]}, "with_spin_orbit": {"sizes_of_spin_moments_μB": {"Gd": 7.13}}, "without_it_on_the_same_k_points": {"sizes_of_spin_moments_μB": {"Gd": 7.16}}, "list_of_orders": [{"order": "the ground state's order (spins opposed in half of the Gd2–Gd2 pairs at 4.03 Å, none of the Gd1–Gd1 pairs at 4.45 Å and half of the Gd1–Gd2 pairs at 5.93 Å)", "energy_meV_per_magnetic_atom": -18.9}, {"order": "spins opposed in none of the Gd2–Gd2 pairs at 4.03 Å, all of the Gd1–Gd1 pairs at 4.45 Å and half of the Gd1–Gd2 pairs at 5.93 Å", "energy_meV_per_magnetic_atom": -15.5}, {"order": "spins opposed in all of the Gd2–Gd2 pairs at 4.03 Å, none of the Gd1–Gd1 pairs at 4.45 Å and all of the Gd1–Gd2 pairs at 5.93 Å", "energy_meV_per_magnetic_atom": -13.3}, {"order": "parallel spins", "energy_meV_per_magnetic_atom": 0}]}, "ground_state": {"method": "r²SCAN", "program": "dft", "energy_above_hull_meV_per_atom": 7}, "notes_on_the_results": {"notes": ["By their coarse meshes of k-points, the list's energies can be several meV off.", "Spins are opposed in half of the Gd2–Gd2 pairs at 4.03 Å and in all of the Gd1–Gd1 pairs at 4.40 Å. The spins form (110) layers 1.4 to 1.6 Å apart, three up and three down.", "This is the lowest state found from nine collinear starts. The list's distances and energies, per Gd, are from rougher runs with fewer k-points, on the structure relaxed from parallel spins. With the full k-points, and relaxed only where that promised a gain, this state lies 17.4 meV per Gd below parallel spins. Relaxing this order promised next to no gain, so its structure is the one to which the parallel start relaxed. The list leaves out further states, from −10.4 up."]}}